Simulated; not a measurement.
{"formula": "Sr2MgPd4Zn3", "space_group": "P-4m2", "property": "plasma frequency and Fermi velocity", "method": {"name": "r²SCAN", "program": "The DFT code and BoltzTraP2 26.3.1", "known_error": "In our tests on 28 metals, its plasma frequencies missed the measured ones by 13% in the median and were mostly too high, most of all in the magnets Fe and FeSn, at 1.7 and 2.6 times the measured."}, "notes": ["BoltzTraP2 interpolated the bands from 654 irreducible k-points. The sums over the Fermi surface are at 300 K, without spin–orbit coupling. The plasma frequency is Drude's, unscreened. All electrons are taken to have one mean free path λ, which isn't calculated. Correlations that make electrons heavier are left out."], "values": {"plasma_frequency_eV": 4.21, "rms_fermi_velocity_1e5_m_per_s": 6.17, "resistivity_times_mean_free_path_1e-16_ohm_m2": 19.0, "lowest_plasma_frequency_eV": 3.84, "highest_plasma_frequency_eV": 4.38, "resistivity_times_mean_free_path_along_best_axis_1e-16_ohm_m2": 17.8, "resistivity_times_mean_free_path_along_worst_axis_1e-16_ohm_m2": 22.2}, "structure": {"cell": {"a": 4.316, "c": 10.774}, "sites": [["Sr", "2g", 0, 0.5, 0.2619], ["Mg", "1a", 0, 0, 0], ["Pd", "1c", 0.5, 0.5, 0.5], ["Pd", "1d", 0, 0, 0.5], ["Pd", "2g", 0, 0.5, 0.8615], ["Zn", "1b", 0.5, 0.5, 0], ["Zn", "2g", 0, 0.5, 0.6248]], "relaxed_in": "r²SCAN", "starting_structure": "a calculated one from the Alexandria database"}, "ground_state": {"method": "r²SCAN", "program": "dft", "energy_above_hull_meV_per_atom": 22, "magnetic_order": "none"}, "notes_on_the_results": {"notes": ["The plasma frequency is 4.38 eV in the ab plane and 3.84 along c, with a root mean square of 4.21. On their own k-mesh, these sums have 0.36 states per eV and atom at the Fermi level.", "The resistivity times λ is 17.8 × 10⁻¹⁶ Ω m² in the ab plane and 22.2 along c, with a harmonic mean of 19.0."]}, "run_times": {"this_property": ["r²SCAN single point with band energies (10 atoms, 256 k-points, bands at 50 k-points): 29 s on 4 vCPUs (AMD EPYC).", "r²SCAN single point with band energies, 6 runs (10 atoms, 256 k-points): from 17 s (bands at 252 k-points) to 35 s (bands at 320 k-points) on 16 vCPUs (AMD EPYC), summing to 2.6 min.", "BoltzTraP2, band interpolation and Boltzmann transport, 4 runs (10 atoms, 8 bands): from 9 s (50 irreducible k-points) to 14 s (654 irreducible k-points) on 4 vCPUs (AMD EPYC), summing to 45 s.", "Together these used 46 vCPU-minutes."]}}